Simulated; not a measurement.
{"formula": "BaAg3Ga2", "space_group": "P6/mmm", "property": "orbital make-up of the electronic states", "method": {"name": "r²SCAN, with Löwdin's projections of the states", "program": "our DFT code", "known_error": "In our tests on 61 crystals, our DFT code and VASP agreed within 0.05 eV on a centre and 1 point on a share nine times in ten, but another choice of orbitals often changes a share by 10 to 60% of itself, and typically moves a centre by 0.1 eV, or by 0.3 for an early metal's d and 0.7 for a metal's p."}, "notes": ["Our DFT code projects the states on free atoms' orbitals, made orthogonal by Löwdin's method, and our own script averages over energy, so counts and shares are approximate.", "A shell's centre is the mean energy of the middle 80% of its filled states, over all its element's atoms, and its marks are the means around their 10% and 90% points. Its count includes its share of the bonds, so a formally empty shell has one too.", "Energies are from the Fermi level, and states are counted down to −12 eV, or −17 for Ba 5p, Ga 4s and Ga 4p. A shell may have gaps between its marks, so its centre is a mean and needn't be a level. Weight in a distant band can pull a mark far out, and the centre too.", "Densities of states are of both spins, and are converged to about 5%, except beside narrow peaks and in dips. Those at the Fermi level are averaged over about 0.1 eV, so beside a steep edge they take in its tail.", "The rest of the states lies in shells that aren't named, such as most elements' outer s, or in no orbital, as between the atoms. Most metals' empty p shells aren't projected on, so their neighbours' counts and shares take in part of that weight.", "The empty d shell of Ba is projected on for the shares, and not for the counts.", "The d shell of Ba is wide enough to take in part of the neighbours' states, so its weight at the Fermi level can be too high.", "These states are calculated without spin–orbit coupling, which would split Ba 5p."], "structure": {"cell": {"a": 5.97, "c": 4.291}, "sites": [["Ba", "1a", 0, 0, 0], ["Ag", "3g", 0.5, 0, 0.5], ["Ga", "2c", "1/3", "2/3", 0]], "relaxed_in": "r²SCAN", "starting_structure": "a calculated one from the Alexandria database"}, "values": {"filled_shells": {"Ba 5p": {"electrons_per_atom": 6.0, "centre_eV": -13.97, "lower_mark_eV": -14.1, "upper_mark_eV": -13.4}, "Ag 4d": {"electrons_per_atom": 9.8, "centre_eV": -5.14, "lower_mark_eV": -6.1, "upper_mark_eV": -4.3}, "Ga 4s": {"electrons_per_atom": 1.5, "centre_eV": -6.21, "lower_mark_eV": -8.4, "upper_mark_eV": -1.3}, "Ga 4p": {"electrons_per_atom": 2.5, "centre_eV": -2.91, "lower_mark_eV": -6.7, "upper_mark_eV": -0.6}}, "states_at_the_fermi_level_per_eV_per_atom": 0.63, "mean_states_per_eV_per_atom_in_ranges_from_the_fermi_level": {"−1.5 to 0 eV": 0.36, "−0.3 to 0 eV": 0.57, "0 to 0.3 eV": 0.55, "0 to 1.5 eV": 0.45}, "shares_at_the_fermi_level_percent": {"Ba 5d": 36, "Ga 4p": 31, "Ga 4s": 5, "Ag 4d": 5, "the rest": 23}, "states_at_the_fermi_level_per_eV_per_atom_of_its_element": {"Ba 5d": 1.36, "Ag 4d": 0.067, "Ga 4s": 0.1, "Ga 4p": 0.58}}, "ground_state": {"method": "r²SCAN", "program": "our DFT code", "energy_above_hull_meV_per_atom": 89, "magnetic_order": "none"}, "notes_on_the_results": {"notes": ["Within 1.5 eV of the Fermi level the density of states, per eV and atom and averaged over about 0.1 eV, is highest (0.63) at the Fermi level. It stays above half of that from −0.42 to +1.23 eV. Within 1.5 eV of the Fermi level it is lowest (0.23) at −0.70 eV.", "The remaining notes are on the crystal's structure and ground state.", "Another structure of this formula, one from Alexandria in space group Cmcm, lies 64 meV per atom below the crystal."]}, "run_times": {"this_property": ["Our DFT code, r²SCAN single point with density of states, 2 runs (6 atoms, 392 k-points, 2,535-point k-mesh for the density of states): 23 s each on 4 vCPUs (Intel Xeon).", "Of these, the runs added for the analysis of the shells (methods run: r²SCAN) used 92 vCPU-seconds.", "Of these, the runs added for the analysis of the Fermi level (methods run: r²SCAN) used 92 vCPU-seconds.", "A calculation may also rest on runs that weren't added for it."]}}